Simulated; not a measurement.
{"formula": "BaSm2CoO5", "space_group": "Immm", "property": "lattice thermal conductivity", "of": {"temperature_K": 300}, "method": {"name": "harmonic phonons by finite displacements in r²SCAN+U", "program": "Our DFT code for the forces and phonopy 4.13 for the interpolation, with our own scripts for the force constants and sums", "known_error": "In our tests of r²SCAN, 11 of 136 crystals with a measured structure had an imaginary mode, and in 7 crystals whose lowest mode was at 20i to 73i cm⁻¹, VASP's lay within 9 cm⁻¹ of it."}, "notes": ["Its magnetic state has less symmetry than its space group, as has any distortion that comes with it, which can split modes, and where it makes two kinds of one named point, the softer is listed.", "Our tests of these vibrations against measurement had no crystal with a partly filled 4f shell in the core.", "The remaining notes are on the crystal's structure and ground state.", "Sm is calculated as trivalent, with its 4f electrons held in the core, so their moment and levels are left out. Its PAW file is pslibrary's, regenerated with an added f projector that was set by agreement with VASP.", "Sm's empty 4f level may really lie below the conduction band, and narrow the gap.", "In our tests on oxides, the gap in r²SCAN with a U missed measured ones by 0.5 eV on average, and was about as often too wide as too narrow.", "r²SCAN+U can choose the wrong magnetic order, or give one to a crystal that really has none."], "structure": {"cell": {"a": 3.79, "b": 5.889, "c": 11.718}, "sites": [["Ba", "2a", 0, 0, 0], ["Sm", "4j", 0.5, 0, 0.2969], ["Co", "2c", 0.5, 0.5, 0], ["O", "2d", 0.5, 0, 0.5], ["O", "8l", 0, 0.2421, 0.3523]], "relaxed_in": "r²SCAN+U (U = 2.3 eV on Co)", "starting_structure": "a measured one from the Crystallography Open Database"}, "values": {"conductivity_W_per_m_K": null}, "ground_state": {"method": "r²SCAN+U", "program": "our DFT code", "energy_above_hull_meV_per_atom": 0, "magnetic_order_without_4f_moments": "antiferromagnetic"}, "notes_on_the_results": {"notes": ["No conductivity was calculated, since the Boltzmann equation needs every phonon to be real.", "There are imaginary modes at 2 of the 6 wavevectors that were calculated. The lowest calculated mode is 53i cm⁻¹ at Γ. It has 40% of its kinetic energy on O, 28% on Co, 17% on Sm and 15% on Ba, and moves the atoms mostly along b. O moves furthest. So the crystal would distort at 0 K, unless zero-point motion prevents it. Heat can make such a structure stable, which harmonic phonons can't show."]}, "run_times": {"this_property": ["Our DFT code, r²SCAN+U single point, 82 runs (spin-polarised): from 20 s (18 atoms, 96 k-points) to 3.7 min (36 atoms, 48 k-points) on 16 vCPUs, summing to 85 min.", "Our DFT code, PBEsol+U single point, 4 runs (18 atoms, spin-polarised): from 17 s (36 k-points) to 21 s (30 k-points, light settings) on 4 vCPUs (Intel Xeon), summing to 74 s.", "Our DFT code, PBEsol+U single point (18 atoms, 180 k-points, spin-polarised): 16 s on 16 vCPUs (AMD EPYC).", "Our DFT code, PBEsol+U search for the lowest filling of the orbitals, 2 runs (18 atoms, 12 k-points, spin-polarised, light settings): 10 to 31 s each on 4 vCPUs (Intel Xeon).", "Our DFT code, PBEsol+U relaxation (18 atoms, 36 k-points, spin-polarised, 6 steps): 30 s on 16 vCPUs (AMD EPYC).", "Our DFT code, PBEsol+U single point with band energies, 3 runs (18 atoms, 180 k-points, spin-polarised): from 11 s (bands at 22 k-points) to 69 s (bands at 107 k-points) on 16 vCPUs, summing to 93 s.", "Our DFT code, PBEsol+U DFPT permittivity and Born charges with their ground state (18 atoms, 60 k-points, 96-point k-mesh for the field's response in a reduced basis, spin-polarised): 2.9 min on 16 vCPUs (AMD EPYC).", "phonopy, phonon spectrum and thermal properties from given force constants (9 atoms): 4 s on 4 vCPUs (AMD EPYC).", "phonopy, phonon density of states from given force constants (9 atoms): 3 s on 4 vCPUs (AMD EPYC).", "Together these used 24 vCPU-hours."]}}